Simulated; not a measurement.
{"step": "Si–Si + HF → Si–F + H–Si", "site": "a vacancy of O", "place": "5.7 Å into the amorphous SiO₂ from interface 1, strained Si₀.₇₅Ge₀.₂₅(001) under SiO₂", "stack": "SiO₂ on strained Si₀.₇₅Ge₀.₂₅(001)", "series": ["the reactions of one O vacancy (at O153, a vacancy of O) in a stack of SiO₂ on strained Si₀.₇₅Ge₀.₂₅(001), by the reagent", "the step Si–Si + HF → Si–F + H–Si, at the O vacancy of amorphous SiO₂ in a stack of SiO₂ on strained Si₀.₇₅Ge₀.₂₅(001), by its depth at interface 1, strained Si₀.₇₅Ge₀.₂₅(001) under SiO₂", "Si–Si + HF → Si–F + H–Si, at the vacancy that O153 leaves in a stack of SiO₂ on Si(001) (model 3), and in stacks of the same bonding, by the channel's share of Ge"], "model": "The clean cell has 208 atoms and is 10.9 × 10.9 Å in the plane. It repeats 18 Å of Si₀.₇₅Ge₀.₂₅ and 12 Å of amorphous SiO₂, with no vacuum. In the plane the Si₀.₇₅Ge₀.₂₅ has r²SCAN's lattice constant of Si (a = 5.444 Å). The alloy is ordered, but its atoms that bond to the film's anions are all Si, and so are those that bear H. Its band edges are those of a 16-atom cell of another order, which in r²SCAN lay within 0.06 eV (about 10% of the gap) of the mean of six random 64-atom ones. The film is one small, fully bonded network of about 2.2 g/cm³, which stands in for the glass. The channel's atoms with one, two and three bonds to O number 2, 5 and 2 at interface 1, and 2, 5 and 0 at interface 2. The cell has the bonds of a model of SiO₂ on Si(001). That is one of 48 networks that were annealed by switching bonds under a model of springs, with six H atoms on chosen sorts of site. The learned potential PET-MAD relaxed the lowest, and r²SCAN chose among eight for a low energy, a clean gap, a small field in the channel and a usual density. The cell was aged until 47 anneals and pushes with PET-MAD proposed nothing that r²SCAN put 0.01 eV lower. r²SCAN then relaxed its atoms and its period. A real interface has many local structures, and this is only one. The disorder of so small a cell leaves a built-in field of about 0.5 V/nm in the film, in HSE06, which shifts its levels with depth. The alloy's order has two planes of pure Si and two of half Ge in turn, which a trend with depth will follow. The three planes beside interface 2 have no Ge.", "method": "Plane-wave PAW DFT in our DFT code, with waves that fade out about a cutoff of 510 eV and end at 561, the one k-point (¼, ¼, ¼) and 0.01 eV of Gaussian smearing. A model of springs sketched routes for this step, with its possible partners and the sides from which they meet. A learned potential followed those, and proposed 4 routes. The meta-GGA r²SCAN took a single point at each one's top, and relaxed the ends of each, with all atoms free in a fixed lattice. It ran a climbing-image nudged elastic band of five inner images on 3 of them, and the one with about the lowest top is given, with a preference for the named bonds and for low ends. The screened hybrid HSE06 then relaxed that route's ends and band again. The values in the double range-separated hybrid HISS are single points on HSE06's structures. The values in r²SCAN+rVV10 and the GGA RPBE are single points on r²SCAN's structures. The periodic images of each stage's fitted dipole are removed by this study's own model of layered dielectrics. Every functional's start, top and end were solved with a search for lower electronic states. This is one step at one site of one model, and another mechanism can be lower. The energies have no vibrations, tunnelling or temperature.", "known_errors": "Against 10 measured activation energies of H₂'s reaction with dangling bonds and of the H's loss, with zero-point terms, HSE06 was 0.35 eV off on average (16% of their size). That missed our marks, but beat predicting no change between like cases. The others' mean misses were: HISS 0.36 eV (17%), r²SCAN 0.39 eV (18%). At the Si and Ge of a channel, its barriers counted from H₂ in the gas were on average 0.33 eV too low (21%), and its energies to free an H atom 0.48 eV too high (18%). Some of the measured barriers count from H₂ dissolved in the oxide, which could move that first error by 0.1 eV (6%) either way. Those are all in Si, SiGe, SiC or SiO₂, and no other material's, passivant's or step's energy was checked. In 162 cases drawn at random, a wider search from another seed found a top over 0.1 eV lower in r²SCAN for 11, by up to 1.05 eV (65% of its barrier). In 124 cases, VASP's r²SCAN barrier on the same structures differed by 0.01 eV on average (0.9%). A site alone was relaxed once from the clean stack's structure, with no search for lower forms. ", "notes": ["In HSE06 the program warned that an end may lie above its minimum, which would make the barrier from it too low.", "In r²SCAN another route's start, with the reactants placed otherwise, lies 0.24 eV under this one's, so the barrier from there is that much higher."], "conventions": "The reaction energy is the end's less the start's. Each is this route's own local minimum, with the reactants or the products side by side, and their lowest form can lie well under it. Atoms keep their numbers in the clean stack, but for added ones and the site's own H, which follow those, and z runs across the layers. Each near atom is given in one periodic image, so a bond may cross the cell's edge. An IAO charge is an atom's charge in our DFT code's intrinsic atomic orbitals.", "bonds_in_HSE06": {"broken": ["Si118–Si137", "F209–H210"], "formed": ["Si118–F209", "Si137–H210"]}, "barrier_eV": {"HSE06": 1.3, "HISS": 1.35, "r²SCAN": 1.21, "r²SCAN+rVV10": 1.23, "RPBE": 1.28}, "reverse_barrier_eV": {"HSE06": 3.87, "HISS": 4.35, "r²SCAN": 3.76, "r²SCAN+rVV10": 3.72, "RPBE": 3.09}, "reaction_energy_eV": {"HSE06": -2.58, "HISS": -3.01, "r²SCAN": -2.55, "r²SCAN+rVV10": -2.49, "RPBE": -1.81}, "eV over the neutral site alone and HF in the gas": {"start": {"HSE06": 0.17, "HISS": 0.11, "r²SCAN": -0.05, "r²SCAN+rVV10": -0.21, "RPBE": 0.57}, "top": {"HSE06": 1.46, "HISS": 1.46, "r²SCAN": 1.16, "r²SCAN+rVV10": 1.03, "RPBE": 1.85}, "end": {"HSE06": -2.41, "HISS": -2.89, "r²SCAN": -2.6, "r²SCAN+rVV10": -2.69, "RPBE": -1.24}}, "agreement_of_the_functionals": {"spread_of_the_barrier": "0.14 eV, or 11% of HSE06's barrier", "all_give_the_reaction_energy_one_sign": true}, "paths": {"HSE06": {"distance_along_it_angstrom": [0.0, 1.45, 2.34, 3.71, 5.47, 7.78, 9.2], "uncorrected_energy_eV": [0.0, 0.24, 0.22, 0.2, 1.29, -2.36, -2.58], "lengths_angstrom": {"Si118–Si137": [2.53, 2.53, 2.54, 2.57, 3.07, 3.86, 3.91], "Si118–F209": [2.72, 2.62, 2.64, 2.69, 2.13, 1.58, 1.58], "Si137–H210": [3.08, 3.16, 3.47, 2.52, 1.83, 1.45, 1.45], "F209–H210": [0.95, 0.93, 0.94, 0.93, 1.12, 2.1, 2.26]}}, "r²SCAN": {"distance_along_it_angstrom": [0.0, 1.31, 2.62, 3.66, 4.99, 6.13, 6.99], "uncorrected_energy_eV": [0.0, 0.53, 1.21, -0.92, -2.13, -2.48, -2.55], "lengths_angstrom": {"Si118–Si137": [2.52, 2.65, 3.03, 3.38, 3.75, 3.86, 3.87], "Si118–F209": [2.71, 2.88, 2.21, 1.66, 1.59, 1.58, 1.59], "Si137–H210": [3.07, 2.24, 1.8, 1.45, 1.44, 1.45, 1.46], "F209–H210": [0.95, 0.93, 1.17, 1.82, 2.06, 2.19, 2.28]}}}, "hydrogen's_vibrations_in_r²SCAN": {"moving_atoms_with_all_others_held": ["H210"], "harmonic_modes_per_cm": {"start": [713, 854, 3263], "top": ["771i", 791, 1540], "end": [779, 998, 2327]}, "zero_point_energy_to_add_eV": {"barrier": {"H": -0.155, "D": -0.11}, "reverse_barrier": {"H": -0.11, "D": -0.078}, "reaction_energy": {"H": -0.045, "D": -0.032}}}, "rates": {"about": "Estimates as (kT/h) exp(−barrier/kT), with any zero-point term above, and with no entropy or tunnelling. They are for atoms that already lie as at that end, so the supply of a reactant isn't in them. A barrier under 0.15 eV has none, nor has a path with no top between its ends, or an end that is held or that lies over a dip. The isotope ratio is from the harmonic partition functions of the modes above. An error of 0.1 eV is a factor of 18 at 125 °C, and of 6 at 400 °C.", "forward at 125 °C": {"log10_per_second": {"HSE06": -1.6, "HISS": -2.2, "r²SCAN": -0.4, "r²SCAN+rVV10": -0.7, "RPBE": -1.3}, "spread_in_decades": 1.8, "rate_over_that_with_D_for_every_moving_H": 4.0}, "forward at 400 °C": {"log10_per_second": {"HSE06": 4.6, "HISS": 4.2, "r²SCAN": 5.2, "r²SCAN+rVV10": 5.1, "RPBE": 4.7}, "spread_in_decades": 1.0, "rate_over_that_with_D_for_every_moving_H": 2.4}, "reverse at 125 °C": {"log10_per_second": {"HSE06": -34.7, "HISS": -40.8, "r²SCAN": -33.3, "r²SCAN+rVV10": -32.8, "RPBE": -24.8}, "spread_in_decades": 16.0, "rate_over_that_with_D_for_every_moving_H": 2.7}, "reverse at 400 °C": {"log10_per_second": {"HSE06": -15.0, "HISS": -18.6, "r²SCAN": -14.2, "r²SCAN+rVV10": -13.9, "RPBE": -9.2}, "spread_in_decades": 9.4, "rate_over_that_with_D_for_every_moving_H": 1.9}}, "electrons_in_HSE06": {"gap of Si₀.₇₅Ge₀.₂₅, eV": 0.91, "start": {"iao_charges": {"F209": -0.49, "H210": 0.45, "Si118": 1.41, "Si137": 1.39}, "localised orbitals over the valence edge of Si₀.₇₅Ge₀.₂₅": [{"eV": -3.3, "spin": "both", "filling": 1.0, "largest_shares": {"Si137": 0.11, "Si118": 0.1, "O193": 0.05, "O176": 0.03}}]}, "top": {"iao_charges": {"F209": -0.52, "H210": 0.19, "Si118": 1.64, "Si137": 1.42}}, "end": {"iao_charges": {"F209": -0.54, "H210": -0.18, "Si118": 1.91, "Si137": 1.58}}}, "ends_in_HSE06": {"start": [{"atom": "F209", "bonds_angstrom": {"H210": 0.948}}, {"atom": "H210", "bonds_angstrom": {"F209": 0.948}}, {"atom": "Si118", "bonds_angstrom": {"O176": 1.616, "O194": 1.649, "O159": 1.659, "Si137": 2.531}, "bond_angles_degrees": [105.0, 105.3, 105.6, 106.3, 107.7, 125.9]}, {"atom": "Si137", "bonds_angstrom": {"O193": 1.639, "O198": 1.646, "O201": 1.654, "Si118": 2.531}, "bond_angles_degrees": [100.7, 103.5, 108.2, 108.8, 115.0, 120.2]}], "end": [{"atom": "F209", "bonds_angstrom": {"Si118": 1.581}}, {"atom": "H210", "bonds_angstrom": {"Si137": 1.455}}, {"atom": "Si118", "bonds_angstrom": {"F209": 1.581, "O176": 1.595, "O194": 1.607, "O159": 1.617}, "bond_angles_degrees": [103.0, 104.5, 108.6, 111.2, 111.6, 117.6]}, {"atom": "Si137", "bonds_angstrom": {"H210": 1.455, "O201": 1.613, "O198": 1.626, "O193": 1.629}, "bond_angles_degrees": [102.3, 103.4, 109.0, 109.6, 115.8, 116.8]}]}, "near_atoms_in_HSE06_angstrom": {"start": {"H210": [-1.23, 1.52, -0.48], "F209": [-0.38, 1.43, -0.07], "Si137": [-0.36, -1.42, -0.68], "Si118": [0.86, -0.53, 1.35], "O198": [-1.86, -0.79, -0.93], "O176": [2.29, 0.02, 0.82], "O201": [0.3, -1.25, -2.19], "O159": [0.3, 0.62, 2.39], "O194": [1.16, -1.86, 2.28], "O193": [-0.53, -3.02, -0.36], "O179": [1.82, 2.2, -1.64], "O206": [-2.42, 1.67, -1.52], "Si117": [-2.82, 0.1, -1.87], "Si140": [-0.68, 1.87, 2.79], "O143": [-2.17, 1.23, 2.63], "O163": [-0.36, 3.2, 1.91], "O169": [-0.47, 3.48, -1.97], "Si122": [1.07, 3.63, -1.55], "Si121": [3.84, 0.43, 0.77], "Si135": [-1.87, 2.91, -2.47], "O164": [-3.5, -1.04, 2.18], "O180": [-2.26, -3.29, 1.57], "Si125": [0.52, -1.54, -3.79], "O149": [1.13, 4.2, -0.06], "Si132": [-1.33, -4.12, 0.53], "Si130": [-3.07, 0.04, 3.29], "O204": [3.62, 0.65, -2.71], "Si116": [1.41, -2.42, 3.78], "O191": [2.09, -1.14, -4.02], "O146": [2.65, -1.61, 4.48], "O188": [-1.67, -4.5, -2.73]}, "top, those over 0.1 Å from the start": {"H210": [0.0, 0.0, 0.0], "F209": [0.05, 1.09, 0.26], "Si137": [-0.43, -1.53, -0.89], "Si118": [0.98, -0.32, 1.55], "O198": [-1.94, -0.95, -1.11], "O176": [2.4, 0.08, 0.98], "O201": [0.26, -1.35, -2.36], "O159": [0.44, 0.7, 2.71], "O206": [-2.53, 1.58, -1.56], "Si117": [-2.89, 0.05, -1.95], "Si140": [-0.63, 1.92, 2.88], "O143": [-2.07, 1.21, 2.65], "O169": [-0.46, 3.33, -1.86], "Si121": [3.95, 0.44, 0.78], "Si135": [-1.87, 2.8, -2.41], "Si125": [0.51, -1.61, -3.96], "O204": [3.57, 0.56, -2.74], "O191": [2.08, -1.2, -4.15]}, "end, those over 0.1 Å from the start": {"H210": [0.72, -0.86, -0.87], "F209": [-0.2, -0.43, 1.15], "Si137": [-0.47, -1.57, -1.31], "Si118": [1.11, -0.22, 2.01], "O198": [-1.89, -0.79, -1.15], "O176": [2.36, 0.15, 1.09], "O201": [-0.3, -1.63, -2.91], "O159": [0.72, 1.0, 2.99], "O194": [1.38, -1.66, 2.68], "O193": [-0.55, -3.01, -0.55], "O179": [1.77, 2.09, -1.59], "O206": [-2.63, 1.67, -1.62], "Si117": [-2.94, 0.11, -1.98], "Si140": [-0.52, 2.07, 2.99], "O143": [-1.89, 1.24, 2.71], "O163": [-0.26, 3.24, 1.9], "O169": [-0.5, 3.34, -1.82], "O164": [-3.32, -1.0, 2.21], "O180": [-2.17, -3.3, 1.51], "Si125": [0.38, -1.76, -4.36], "O149": [1.24, 4.16, -0.06], "Si132": [-1.3, -4.09, 0.4], "Si130": [-2.89, 0.11, 3.31], "O204": [3.42, 0.47, -2.76], "Si116": [1.46, -2.4, 4.11], "O191": [1.94, -1.26, -4.23], "O146": [2.58, -1.57, 4.94], "O188": [-1.61, -4.45, -2.87]}}, "other_routes_in_r²SCAN": ["Its top lies 0.10 eV over the given one's.", "Its top lies 0.13 eV over the given one's."], "run_times": ["r²SCAN relaxation in our DFT code (208 atoms): 37 s on 16 vCPUs (AMD EPYC).", "r²SCAN single point with a search for lower states in our DFT code, 5 runs (207 to 209 atoms): 97 to 329 s each on 16 vCPUs (AMD EPYC, Intel Xeon).", "sketches of the reaction's routes from a model of springs, 2 runs: 3 to 4 s each on 2 vCPUs (AMD EPYC).", "searches for saddles and their ends with a learned potential, and not DFT, 2 runs (209 atoms): 61 to 119 s each on one shared H100.", "r²SCAN single point in our DFT code, 12 runs (209 atoms): 26 to 117 s each on 16 vCPUs (AMD EPYC, AMD EPYC 9R45, Intel Xeon, Intel Xeon 6975P-C).", "r²SCAN relaxation of a reaction's end in our DFT code, 25 runs (207 to 209 atoms): 64 to 886 s each on 16 vCPUs (AMD EPYC, Intel Xeon, Intel Xeon 6975P-C).", "r²SCAN elastic band in our DFT code, 7 runs (209 atoms): 485 to 5,326 s each on 16 vCPUs (AMD EPYC, Intel Xeon).", "HSE06 relaxation in our DFT code (208 atoms): 221 s on 16 vCPUs (AMD EPYC).", "HSE06 single point with a search for lower states in our DFT code, 2 runs (207 to 208 atoms): 29 to 34 s each on one H100.", "HSE06 relaxation of a reaction's end in our DFT code, 2 runs (209 atoms): 197 to 348 s each on 16 vCPUs (AMD EPYC, Intel Xeon).", "HSE06 elastic band in our DFT code (209 atoms): 2,650 s on 32 vCPUs (Intel Xeon).", "HSE06 single point with a search for lower states in our DFT code, 3 runs (209 atoms): 350 to 1,108 s each on 32 vCPUs (AMD EPYC, Intel Xeon).", "HSE06 relaxation of a reaction's end in our DFT code (207 atoms): 15 s on one H100.", "HISS single point with a search for lower states in our DFT code, 3 runs (209 atoms): 490 to 704 s each on 32 vCPUs (AMD EPYC, Intel Xeon).", "HISS single point with a search for lower states in our DFT code (208 atoms): 58 s on one H200.", "HISS single point with a search for lower states in our DFT code (207 atoms): 44 s on one H100.", "RPBE single point with a search for lower states in our DFT code, 5 runs (207 to 209 atoms): 51 to 479 s each on 16 vCPUs (AMD EPYC, Intel Xeon).", "r²SCAN+rVV10 single point with a search for lower states in our DFT code, 5 runs (207 to 209 atoms): 75 to 254 s each on 16 vCPUs (AMD EPYC, Intel Xeon, Intel Xeon 6975P-C).", "r²SCAN displacements of hydrogen in our DFT code, 3 runs (209 atoms): 123 to 608 s each on 16 vCPUs (AMD EPYC, Intel Xeon).", "search of the reaction's routes with the learned potential PET-MAD (209 atoms): 795 s on 16 vCPUs (AMD EPYC)."]}